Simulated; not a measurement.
{"formula": "Ba4ZnIr2O10", "space_group": "Cmc2_1", "property": "Bader charges", "method": {"name": "r²SCAN, with Bader's analysis of the density", "program": "our DFT code", "known_error": "In our tests on over 100 crystals, our DFT code's and VASP's mean charges of an element differed by 0.01 e in the median, and by about 0.3 e at most, in perchlorates, where our DFT code's match a calculation with all the electrons."}, "notes": ["Sites are numbered by element in the order of the structure's list, and are given only where an element's atoms differ by 0.05 e or more.", "A Bader charge is not an oxidation state: in a salt it's usually smaller, and in an alloy it also counts how the atoms share the space.", "Our own script averages the atoms' charges, and gives any maximum of the density on a bond between two like atoms of a non-metal or metalloid to those atoms.", "The values leave out spin–orbit coupling.", "The remaining notes are on the crystal's structure and ground state.", "The magnetic orders were compared without spin–orbit coupling, which is strong on Ir, and can change which is lowest.", "r²SCAN can choose the wrong magnetic order, or give one to a crystal that really has none."], "caution": "The crystal's structure or ground state is in some doubt; see the notes after the results.", "values": {"mean_charges_e": {"Ba": 1.61, "Zn": 1.31, "Ir": 1.88, "O": -1.15}, "charges_of_unlike_sites_e": {"Ir1": 1.95, "Ir2": 1.82, "O1": -1.09, "O2": -1.11, "O3": -1.15, "O4": -1.35, "O5": -1.16, "O6": -1.11, "O7": -1.13}, "mean_basin_volumes_Å3": {"Ba": 23.1, "Zn": 9.1, "Ir": 11.1, "O": 13.4}}, "structure": {"cell": {"a": 5.841, "b": 13.456, "c": 13.116}, "sites": [["Ba", "4a", 0, 0.0048, 0], ["Ba", "4a", 0, 0.2206, 0.2428], ["Ba", "4a", 0, 0.2802, 0.5271], ["Ba", "4a", 0, 0.4854, 0.7675], ["Zn", "4a", 0, 0.4029, 0.0381], ["Ir", "4a", 0, 0.1227, 0.7382], ["Ir", "4a", 0, 0.2484, 0.8954], ["O", "4a", 0, 0.0175, 0.2409], ["O", "4a", 0, 0.2048, 0.0339], ["O", "4a", 0, 0.2779, 0.7442], ["O", "4a", 0, 0.4595, 0.5664], ["O", "8b", 0.2245, 0.3544, 0.9193], ["O", "8b", 0.2281, 0.1384, 0.854], ["O", "8b", 0.2396, 0.1328, 0.6381]], "relaxed_in": "r²SCAN", "starting_structure": "a guess, made by putting other elements into another crystal's structure, and relaxing or resizing it with learned potentials"}, "ground_state": {"method": "r²SCAN", "program": "our DFT code", "energy_above_hull_meV_per_atom": 20, "magnetic_order": "antiferromagnetic"}, "notes_on_the_results": {"notes": ["The remaining notes are on the crystal's structure and ground state.", "The ground state's band edges weren't searched for again with spin–orbit coupling, so its gap with that may be too wide.", "Without a U, the gap in r²SCAN of a compound with moments on an open d shell can be several times too narrow.", "By the formula's charges, its Ir has four 5d electrons, and in an octahedron spin–orbit coupling usually leaves such an ion with no moment (J = 0). So the real crystal may well have no moments on Ir, and no order of them. In our tests K₂OsBr₆ and Ba₂YIrO₆ kept their moments even with the coupling, though both are really non-magnetic (Warzanowski et al., doi:10.1103/PhysRevB.108.125120, 2023; and Hammerath et al., arXiv:1707.06027, 2017)."]}, "run_times": {"this_property": ["Our DFT code, r²SCAN single point with Bader charges (68 atoms, 40 k-points, spin-polarised): 7.2 min on 16 vCPUs (AMD EPYC)."]}}